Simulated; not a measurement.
{"formula": "LaAgSe2", "space_group": "P2_1/c", "property": "lattice thermal conductivity", "of": {"temperature_K": 600}, "method": {"name": "the phonons' Boltzmann equation with three-phonon, four-phonon and isotope scattering, and wave-like tunnelling between branches, on forces from r²SCAN+rVV10", "program": "The DFT code, phono3py 4.13 and FourPhonon 1.3, with our own scripts for the force constants", "known_error": "In our tests near 300 K, some in PBEsol, crystals that were too anharmonic for this method or had imaginary modes came out at 0.3 to 4 times the measured value."}, "notes": ["The crystal is taken as perfectly ordered, and any mixing of its elements on one kind of site, as in a solid solution, would usually lower the conductivity, and greatly if their masses differ widely.", "An element's sites are numbered in the order in which the structure lists them.", "Wavevectors q are in the reciprocal axes of the conventional cell.", "The remaining notes are on the crystal's structure and ground state.", "r²SCAN+rVV10 puts Cu's and Ag's filled d levels too high, so such a compound's gap is typically 0.6 to 1.1 eV too narrow, and can close."], "caution": "Some of these results are doubtful; see the notes after them.", "values": {"conductivity_W_per_m_K": null}, "structure": {"cell": {"a": 7.015, "b": 7.709, "c": 7.458, "beta": 98.64}, "sites": [["Ag", "4e", 0.0821, 0.1635, 0.0457], ["La", "4e", 0.306, 0.5474, 0.2017], ["Se", "4e", 0.104, 0.6057, 0.794], ["Se", "4e", 0.4343, 0.2312, 0.9945]], "relaxed_in": "r²SCAN+rVV10", "starting_structure": "a calculated one from the Alexandria database"}, "ground_state": {"method": "r²SCAN+rVV10", "program": "dft", "energy_above_hull_meV_per_atom": 0, "magnetic_order": "none"}, "notes_on_the_results": {"notes": ["The conductivity isn't settled, since in displacements as large as thermal motion's at 600 K the cubic forces are 30.7% of the harmonic ones, and we trust force constants of the lattice at rest only up to 30%. The fitted force constants give no imaginary phonon.", "Its phonons' widths are on average 10.0% of their frequencies, where we trust this perturbation theory only up to 8%. The solution itself came to 0.53 W/(m K), as a mean over directions. That and the figures below may be far off, and count as no values. In our tests, crystals that were too anharmonic mostly came out at 0.4 to 0.9 times their measured conductivities, but CuI at 4 times. The force constants were fitted to the forces in 86 randomly displaced supercells, with Born charges found by perturbation theory with r²SCAN.", "By direction, the solution came to 0.44 W/(m K) along a, 0.59 along b and 0.56 along c.", "The heat capacity is 1.65 MJ/(m³ K). In displacements as large as classical thermal motion's, the cubic forces are 31% of the harmonic ones. The strongest bonds set that figure, which says little of a loosely held atom. Over all the modes, most of which carry little heat, the phonons' widths are on average 10.0% of their frequencies. Four-phonon collisions make 21% of the scattering of those that carry the heat.", "Half of the heat is carried by phonons below 27 cm⁻¹, and nine tenths below 103, in a spectrum that reaches 205. Half is carried by free paths of over 8.6 nm, in modes that hold 0.44% of the heat capacity. Half is carried by phonons that are faster than 1.7 km/s, and half by those that live longer than 4.3 ps. These medians follow whichever modes still carry the heat, so more scattering can raise them.", "By frequency, in steps of 20 cm⁻¹ from zero, the shares of the heat are 31, 40, 8, 5, 5, 4 and 2%, with 5% above 140. By branch, counted from the lowest at each wavevector, the first 6 carry 25, 28, 21, 2, 1 and 2%, and the other 42 together 21%.", "These are the 8 modes with the largest shares of the heat on this mesh of 441 wavevectors, each with its number of equivalent wavevectors, its frequency, speed and lifetime, and their joint share: branch 3 at q = (1/9, 0, 0), ×2, 18 cm⁻¹, 3.4 km/s, 15 ps, 4.2%; branch 3 at q = (0, 0, 1/7), ×2, 25 cm⁻¹, 3.7 km/s, 7.8 ps, 3.3%; branch 3 at q = (0, 1/7, 0), ×2, 24 cm⁻¹, 3.5 km/s, 8.7 ps, 3.3%; branch 2 at q = (0, 1/7, 1/7), ×4, 18 cm⁻¹, 2.0 km/s, 16 ps, 3.0%; branch 2 at q = (1/9, 0, 0), ×2, 12 cm⁻¹, 2.1 km/s, 24 ps, 2.6%; branch 1 at q = (1/9, 1/7, 0), ×4, 14 cm⁻¹, 1.8 km/s, 16 ps, 2.4%; branch 3 at q = (0, 1/7, 1/7), ×4, 34 cm⁻¹, 3.3 km/s, 4.3 ps, 2.4%; branch 2 at q = (0, 1/7, 0), ×2, 14 cm⁻¹, 2.1 km/s, 16 ps, 2.2%. The modes nearest Γ also stand for the longer waves that the mesh misses, so their shares, and those of the lowest frequencies, depend on the mesh. The four-phonon rates are sampled at random, so the lifetime and share of a mode that is scattered mostly that way can be far off.", "It would be 17% higher without four-phonon scattering, the same with one isotope of each element, and the same by relaxation times, which treat every collision as resisting the flow. Tunnelling between modes gives 43% of it, or 0.23 W/(m K), which is left out of the shares of the heat above. Our own correction for the longest sound waves, which phono3py's mesh samples poorly, gives 10% of the conductivity. In grains of 100 nm, whose walls scatter every phonon, it is 0.49 W/(m K), or 92% as much. That includes 0.23 W/(m K) of tunnelling, which was calculated again with the walls' scattering added to the modes' widths. Of the heat in those grains, tunnelling aside, half is carried below 30 cm⁻¹ and nine tenths below 110, and the lowest three branches carry 69%. With tunnelling, the conductivity within such a grain is 0.40 W/(m K) along a, 0.55 along b and 0.52 along c. Tunnelling isn't calculated again for the mean values without four-phonon scattering and with one isotope of each element, but is held at 0.23 W/(m K).", "By the fitted force constants, the lowest optical mode at Γ is 40 cm⁻¹, with 81% of its kinetic energy on Ag and 17% on Se (14% on Se1); and the lowest mode of the waves that double the cell, at q = (1/2, 0, 0), is 30 cm⁻¹, with 47% of its kinetic energy on Ag, 28% on Se (18% on Se2) and 25% on La. Under 40 cm⁻¹ the fit can be off by tens of cm⁻¹, and can hide a weak instability. A mode can be low because its atoms are heavy, so these shares needn't show which atom is held most loosely.", "At 600 K its phonons are strongly damped. Heat then also shifts their frequencies, which is left out, and can change the value by a third or more.", "A separate calculation of its harmonic spectrum, by frozen waves, found no imaginary mode at its own wavevectors."]}, "run_times": {"this_property": ["Drawing of randomly displaced supercells: 2 s on 4 vCPUs (Intel Xeon).", "r²SCAN+rVV10 single point, 90 runs: from 13 s (48 atoms, 6 k-points) to 83 s (80 atoms, 12 k-points) on 16 vCPUs, summing to 43 min.", "r²SCAN DFPT permittivity and Born charges with their ground state (16 atoms, 60 k-points, further k-points of its own for the field's response): 2.7 min on 16 vCPUs (AMD EPYC).", "phono3py and FourPhonon, phonon Boltzmann transport with three-phonon scattering and randomly sampled four-phonon processes, after a fit of force constants to given forces (16 atoms, 441 three-phonon q-points): 5.0 min on 16 vCPUs (Intel Xeon).", "Together these used 13 vCPU-hours."]}}